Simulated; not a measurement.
{"material": "amorphous SnO₂", "defect": "interstitial Mg", "method": "These results are calculated by density functional theory, in the hybrid HSE06 unless a key names another functional. The film is modelled by 6 periodic cells, with no surface, which were chosen from 8 for a low energy and a wide gap. First the learned potential PET-MAD-S 1.6 quenched them from the melt at about 60 K/ps, with springs to keep hot anions from pairing. r²SCAN then aged each by keeping whichever of over 100 local disturbances lowered it, and r²SCAN+rVV10 relaxed it to zero stress. Plain r²SCAN then relaxed its atoms once more. Each site is a random hollow of a cell. The film only relaxes about the defect, and isn't melted or annealed with it, so an impurity that was there during growth may be bonded otherwise. The search can move the defect by a bond or more, and to another place at each charge. Our plane-wave PAW DFT code relaxed each charge at fixed volume and spin, first in r²SCAN (500 eV) from distorted starts and from the neighbouring charges' structures, and then in HSE06 (450 eV) from the best of those, at the k-point (¼, ¼, ¼), with Γ too for the band edges. Spin–orbit coupling and zero-point motion are left out. Charged cells have Kumagai and Oba's correction, and vertical levels that of Gake et al., both in our own code, with the film's dielectric constants from perturbation theory in r²SCAN, at Γ in one to three of its cells. A carrier that is trapped away from the defect gets a point charge of its own, even in a neutral cell. Where such a neutral has one pair and no spin, the defect's point charge is shifted by the dipole of the ions' moves. With a distant carrier the correction is rough, and can be off by more than the error stated below.", "known_error": "In our tests, mostly on vacancies, H and main-group guests in oxides and nitrides, a site's thermodynamic level in HSE06 moved by 0.05 eV in VASP at the same structures (root mean square), by 0.2 in a cell four times as large, and by 0.2 with 60% more starts, which moved a mean of six sites by 0.1. Most hardly moved, and a few by 1 eV or more. Those starts moved HSE06's vertical levels by 0.4 eV, and formation energies in both HSE06 and r²SCAN by 0.2, apart from two sites in Si₃N₄. Where we compared them, HSE06's gaps of such cells lay from about 1.5 eV under measured ones (SiO₂ and AlN) to about 1 over (Nb₂O₅), so whether a level near an edge is in a real film's gap isn't settled.", "check_against_measurements": "In HSE06, eleven vertical levels in amorphous oxides were 0.9 eV from measured absorption, photoemission and detrapping energies (root mean square), which misses our bar of 0.6, though an absorption also has the attraction that these leave out. The error in a change was 1.2 eV, against 2.1 for predicting none. HSE06's thermodynamic levels in two silicate glasses failed against redox potentials in melts: under 80% of pairs were in order, and changes were worse than predicting none. A melt compensates each charge and these cells don't, and the errors follow the defect's charge, by about 1 eV for each unit.", "definitions": "A level is the Fermi level at which two relaxed charges are equal in energy, whatever barrier lies between them. A vertical level keeps the atoms of its first charge, and has no attraction between electron and hole. Each method's edges are its own highest filled and lowest empty levels of the same cell with nothing added. They can be tail states, and they and the film's own traps can lie on the miscoordinated atoms that a fast quench leaves. U is the level at which a charge gains an electron less that at which it loses one. It is given only at sites where every carrier is on or beside the defect, and the spin on the Mg changes in both steps with no bond between anions made or broken, so its mean needn't be the difference of the mean levels. A carrier counts as spread if under about half of it lies in a sphere of 15 atoms' volume. So small a cell can't hold a shallow, hydrogen-like state. A state with no unpaired electron is spin-restricted. Each method has its own state of each charge, which is the lowest that it found before any correction, except that one with a spread carrier has to be 0.7 eV lower to count, and one with a carrier trapped elsewhere 0.5 eV. Charges that weren't tried can be lower, as the film itself can trap further carriers. A bond is any contact within 0.45 Å of the covalent radii's sum that no third atom bridges at over 80°. But two cations, or two anions, that have two N or O neighbours in common count as bonded only if they share a filled orbital near the gap. Formation energies have the Fermi level at the method's own valence edge, and exchange atoms with hcp Mg. They leave out what the glass itself gained, where undoing the defect shows a gain. If the Mg held all the change, its formal valence would be the charge. An atom's spin or share is that in its Voronoi cell. Where a state lists contacts between the film's cations, two that have an N or O neighbour in common appear only if they share a filled orbital near the gap. A real bond can be missing from that list.", "charges_tried": ["+2", "+1", "0"], "site": "6 of 6", "place_angstrom": [6.63, 6.68, 8.79], "the_host_cells_atoms_by_number_of_bonds_in_r2scan": {"O": {"2": 8, "3": 61, "4": 1}, "Sn": {"5": 7, "6": 28}}, "structure_before_relaxing_made_from_the_r2scan_host": {"lattice_angstrom": [[11.036, -0.02, -0.331], [-0.02, 10.767, -0.171], [-0.331, -0.171, 11.378]], "positions_angstrom": {"O1": [4.85, 9.28, 6.89], "O2": [3.89, 9.91, 4.09], "O3": [2.71, 6.24, 3.47], "O4": [9.47, 9.41, 8.02], "O5": [6.16, 4.84, 8.57], "O6": [8.44, 7.43, 4.58], "O7": [1.76, 2.31, 2.91], "O8": [10.11, 1.2, 3.82], "O9": [5.57, 9.32, 1.49], "O10": [2.18, 9.19, 8.8], "O11": [1.41, 1.11, 9.73], "O12": [7.77, 2.54, 9.96], "O13": [6.33, 2.31, 7.04], "O14": [0.44, 9.58, 10.88], "O15": [3.7, 8.34, 10.75], "O16": [6.9, 0.8, 0.77], "O17": [3.95, 3.95, 4.07], "O18": [7.13, 0.04, 8.0], "O19": [1.82, 6.3, 9.83], "O20": [2.27, 10.71, 1.93], "O21": [5.94, 9.47, 9.78], "O22": [2.13, 7.87, 5.91], "O23": [10.85, 1.7, 0.72], "O24": [-0.2, 7.07, 3.4], "O25": [8.54, 2.58, 1.86], "O26": [10.04, 9.32, 5.06], "O27": [0.37, 2.41, 6.87], "O28": [5.15, 2.22, 10.38], "O29": [0.41, 4.64, 2.21], "O30": [4.96, 6.5, 1.28], "O31": [3.71, 0.07, 11.08], "O32": [8.27, 8.08, 1.56], "O33": [3.18, 2.52, 0.39], "O34": [0.71, 10.38, 7.2], "O35": [2.19, 5.55, 7.22], "O36": [7.56, 7.76, 10.46], "O37": [3.95, 7.14, 8.32], "O38": [6.51, 0.27, 5.11], "O39": [2.63, 3.28, 8.81], "O40": [7.45, 5.03, 0.3], "O41": [5.82, 8.35, 4.37], "O42": [4.09, 4.14, 6.58], "O43": [0.75, 4.85, 5.16], "O44": [4.21, 1.64, 5.51], "O45": [4.13, 0.46, 8.41], "O46": [6.8, 5.04, 5.98], "O47": [0.28, 3.77, 10.74], "O48": [0.1, 4.55, 8.33], "O49": [8.9, 5.67, 9.53], "O50": [8.75, 3.62, 7.44], "O51": [8.96, 1.18, 6.1], "O52": [8.42, 10.25, 10.65], "O53": [2.62, 5.11, 1.09], "O54": [7.68, 7.57, 7.45], "O55": [9.31, 3.83, 4.5], "O56": [1.39, 0.34, 4.61], "O57": [9.99, 1.33, 8.86], "O58": [6.19, 5.39, 3.31], "O59": [2.34, 7.82, 1.09], "O60": [9.43, 5.92, 6.42], "O61": [4.3, 4.95, 10.26], "O62": [8.78, 5.51, 2.22], "O63": [4.53, 6.48, 5.41], "O64": [-0.05, 7.38, 8.27], "O65": [10.6, 9.62, 1.99], "O66": [6.87, 2.84, 3.99], "O67": [7.91, 10.31, 2.98], "O68": [4.86, 1.07, 2.82], "O69": [10.82, 6.63, 0.1], "O70": [5.52, 3.57, 1.5], "Sn71": [4.28, 5.11, 2.45], "Sn72": [-0.12, 5.76, 9.91], "Sn73": [5.42, 0.49, 6.83], "Sn74": [8.78, 6.56, 0.27], "Sn75": [3.81, 5.01, 8.33], "Sn76": [3.31, 1.68, 9.77], "Sn77": [8.8, 1.57, 0.14], "Sn78": [7.35, 4.09, 2.28], "Sn79": [3.29, 6.45, 11.25], "Sn80": [0.55, 2.72, 8.95], "Sn81": [5.83, 10.04, 3.29], "Sn82": [1.43, 3.25, 1.09], "Sn83": [8.2, 1.77, 7.95], "Sn84": [-0.12, 0.58, 5.96], "Sn85": [6.14, 3.91, 10.3], "Sn86": [9.55, 7.96, 6.49], "Sn87": [3.93, 8.38, 5.34], "Sn88": [5.52, 3.35, 5.45], "Sn89": [7.88, 5.45, 7.72], "Sn90": [11.24, 10.25, 8.74], "Sn91": [9.36, 8.68, 3.19], "Sn92": [6.6, 6.61, 4.8], "Sn93": [8.15, 1.3, 4.24], "Sn94": [7.17, 9.48, 0.36], "Sn95": [10.37, 4.1, 6.19], "Sn96": [4.18, 9.2, 8.94], "Sn97": [2.78, 5.3, 5.3], "Sn98": [0.42, 0.61, 2.7], "Sn99": [1.91, 7.44, 7.88], "Sn100": [3.13, 1.02, 3.88], "Sn101": [5.05, 1.63, 0.93], "Sn102": [2.59, 9.67, 0.28], "Sn103": [7.71, 9.14, 8.89], "Sn104": [1.22, 6.54, 2.03], "Sn105": [10.31, 5.11, 3.42], "Mg106": [6.63, 6.68, 8.79]}}, "gap_in_hse06_ev": 2.37, "gap_in_r2scan_ev": 1.29, "levels": [{"charges": "+2/+1", "above_valence_edge_in_hse06_ev": 3.09, "below_conduction_edge_in_hse06_ev": -0.71, "notes_on_hse06": ["Here it lies above the conduction edge, so charge +1 is at best metastable.", "Here a carrier lies mainly on the film's atoms beyond the defect's first neighbours at charge +1, in a trap that the film has anyway or that the defect made."]}, {"charges": "+1/0", "above_valence_edge_in_hse06_ev": 2.25, "below_conduction_edge_in_hse06_ev": 0.13, "notes_on_hse06": ["Here neither charge is the lowest anywhere in the gap.", "Here a carrier lies mainly on the film's atoms beyond the defect's first neighbours at charge +1 and 0, in a trap that the film has anyway or that the defect made."]}, {"charges": "+2/0", "above_valence_edge_in_hse06_ev": 2.67, "below_conduction_edge_in_hse06_ev": -0.29, "above_valence_edge_in_r2scan_ev": 1.89, "notes_on_hse06": ["Here it lies above the conduction edge, so charge 0 is at best metastable.", "Here a carrier lies mainly on the film's atoms beyond the defect's first neighbours at charge 0, in a trap that the film has anyway or that the defect made."]}], "states_in_hse06": [{"charge": "+2", "unpaired_electrons": 0, "lowest_of_the_charges_tried_at_fermi_levels": "throughout the gap", "formation_energy_in_r2scan_ev": -6.56, "correction_included_in_hse06_ev": 0.69, "bonds_of_the_added_Mg": "O at 1.94, O at 2.02, O at 2.04, O at 2.08, O at 2.12 Å", "other_minima": [{"uncorrected_energy_over_this_in_hse06_ev": 0.42, "unpaired_electrons": 0}], "unpaired_electrons_tried_in_either_method": [0], "starts": {"HSE06": 3, "r²SCAN": 7}, "largest_force_ev_per_angstrom": 0.019, "relaxed_positions_of_atoms_that_moved_over_0.15_angstrom": {"O1": [4.61, 9.41, 6.77], "O3": [2.92, 6.31, 3.47], "O4": [9.33, 9.46, 8.05], "O5": [6.29, 5.25, 8.66], "O6": [8.46, 7.53, 4.71], "O9": [5.8, 9.47, 1.27], "O10": [2.25, 9.23, 8.37], "O11": [1.31, 0.9, 9.95], "O12": [7.57, 2.76, 9.83], "O14": [0.49, 9.22, 10.82], "O15": [3.44, 8.32, 10.58], "O16": [7.08, 1.03, 0.79], "O17": [4.04, 4.1, 4.1], "O18": [6.94, 0.14, 8.17], "O19": [1.7, 6.1, 9.79], "O21": [5.78, 8.61, 9.08], "O22": [2.38, 7.47, 5.73], "O24": [-0.09, 6.99, 3.47], "O25": [8.81, 2.93, 1.5], "O27": [0.31, 2.48, 6.74], "O30": [4.99, 6.48, 1.09], "O32": [8.42, 8.04, 1.74], "O33": [3.23, 2.4, 0.51], "O34": [0.39, 11.07, 7.55], "O35": [1.74, 5.44, 7.14], "O36": [7.72, 8.05, 10.68], "O37": [3.73, 6.77, 8.33], "O38": [6.42, 0.13, 5.08], "O39": [2.38, 3.0, 8.73], "O40": [7.36, 5.16, 0.25], "O41": [5.73, 8.17, 3.96], "O42": [3.99, 4.32, 6.59], "O43": [0.81, 4.75, 4.99], "O45": [4.11, 0.62, 8.45], "O47": [0.32, 3.49, 10.85], "O48": [-0.02, 4.26, 8.53], "O51": [8.85, 1.08, 6.17], "O52": [8.42, 10.44, 10.65], "O55": [9.32, 4.0, 4.62], "O57": [9.64, 1.5, 9.2], "O60": [9.64, 6.02, 6.64], "O61": [4.12, 4.82, 10.14], "O63": [5.03, 6.75, 5.9], "O64": [0.1, 7.96, 7.97], "O69": [10.85, 6.5, 0.23], "Sn72": [-0.1, 5.33, 10.21], "Sn75": [3.18, 4.77, 8.37], "Sn76": [3.17, 1.66, 9.93], "Sn77": [9.0, 1.84, -0.16], "Sn80": [0.37, 2.29, 8.84], "Sn81": [5.76, 10.0, 3.16], "Sn82": [1.49, 3.12, 1.18], "Sn83": [8.04, 1.84, 7.95], "Sn85": [6.02, 4.05, 10.24], "Sn86": [9.42, 8.05, 6.53], "Sn87": [4.07, 8.35, 5.19], "Sn89": [8.05, 5.38, 7.76], "Sn90": [11.34, 9.79, 8.68], "Sn91": [9.6, 8.55, 3.29], "Sn93": [8.02, 1.22, 4.34], "Sn94": [7.7, 9.74, 0.81], "Sn95": [10.52, 4.24, 6.22], "Sn96": [4.09, 9.53, 9.07], "Sn99": [1.94, 7.38, 7.71], "Sn101": [5.2, 1.65, 0.91], "Sn103": [7.65, 9.26, 9.04], "Sn105": [10.31, 4.98, 3.32], "Mg106": [5.59, 7.03, 7.84]}}, {"charge": "+1", "unpaired_electrons": 1, "carriers": "some trapped elsewhere in the film", "correction_included_in_hse06_ev": 0.4, "bonds_of_the_added_Mg": "O at 1.99, O at 2.01, O at 2.04, O at 2.07, O at 2.19 Å", "atoms_with_most_spin": [{"atom": "Sn77", "spin": 0.34, "from_the_added_atom_angstrom": 6.2, "bonds": "O at 2.13, O at 2.17, O at 2.18, O at 2.32, O at 2.38 Å"}, {"atom": "O23", "spin": 0.12, "from_the_added_atom_angstrom": 7.8, "bonds": "Sn at 2.02, Sn at 2.09, Sn at 2.38 Å"}], "other_minima": [{"uncorrected_energy_over_this_in_hse06_ev": -0.12, "unpaired_electrons": 1, "carriers": "some spread over the cell"}], "unpaired_electrons_tried_in_either_method": [1], "starts": {"HSE06": 4, "r²SCAN": 19}, "largest_force_ev_per_angstrom": 0.007, "relaxed_positions_of_atoms_that_moved_over_0.15_angstrom": {"O1": [4.71, 9.44, 6.91], "O4": [9.39, 9.59, 7.77], "O5": [6.42, 5.16, 8.71], "O7": [1.93, 2.31, 2.98], "O9": [5.62, 9.18, 1.56], "O12": [7.69, 2.44, 9.82], "O14": [0.43, 9.48, 10.75], "O16": [6.79, 0.6, 0.53], "O17": [3.99, 4.08, 4.18], "O18": [7.0, 0.15, 8.0], "O21": [5.88, 8.89, 9.47], "O22": [2.25, 7.79, 5.79], "O23": [10.96, 1.72, 0.86], "O25": [8.26, 2.29, 2.06], "O28": [5.03, 2.34, 10.43], "O31": [3.7, -0.01, 10.94], "O32": [8.41, 8.03, 1.55], "O35": [1.94, 5.61, 7.16], "O36": [7.01, 7.23, 10.75], "O37": [3.91, 7.0, 8.26], "O39": [2.45, 3.28, 8.92], "O40": [7.52, 4.68, 0.31], "O41": [5.97, 8.45, 4.53], "O42": [4.05, 4.29, 6.7], "O45": [4.15, 0.69, 8.41], "O47": [0.26, 3.63, 10.82], "O52": [8.26, 9.84, 10.53], "O60": [9.61, 5.99, 6.46], "O61": [4.42, 5.15, 10.13], "O64": [0.04, 7.82, 8.11], "O66": [6.85, 2.96, 4.14], "O69": [10.78, 6.51, 0.22], "O70": [5.43, 3.52, 1.64], "Sn72": [-0.08, 5.53, 10.14], "Sn74": [8.72, 6.36, 0.36], "Sn75": [3.35, 4.98, 8.42], "Sn77": [8.72, 1.41, 0.13], "Sn80": [0.39, 2.59, 8.99], "Sn85": [6.24, 3.83, 10.14], "Sn88": [5.49, 3.51, 5.55], "Sn89": [8.08, 5.49, 7.7], "Sn90": [11.24, 10.09, 8.59], "Sn93": [8.17, 1.4, 4.13], "Sn94": [7.14, 9.19, 0.37], "Sn95": [10.52, 4.15, 6.21], "Sn96": [4.11, 9.55, 9.0], "Sn99": [1.94, 7.53, 7.75], "Sn103": [7.69, 9.27, 8.69], "Mg106": [5.59, 6.85, 9.41]}}, {"charge": "0", "unpaired_electrons": 0, "carriers": "some trapped elsewhere in the film", "formation_energy_in_r2scan_ev": -2.78, "correction_included_in_hse06_ev": 0.16, "bonds_of_the_added_Mg": "O at 1.97, O at 1.99, O at 2.03, O at 2.04, O at 2.16 Å", "trapped_pairs": [{"what": "a pair of electrons", "mainly_on": [{"atom": "Sn77", "share": 0.34, "from_the_added_atom_angstrom": 6.2, "bonds": "O at 2.24, O at 2.36, O at 2.36, O at 2.48 Å"}, {"atom": "O23", "share": 0.12, "from_the_added_atom_angstrom": 8.0, "bonds": "Sn at 1.97, Sn at 2.00 Å"}]}], "other_minima": [{"uncorrected_energy_over_this_in_hse06_ev": 1.03, "unpaired_electrons": 2, "carriers": "some away from the defect"}], "unpaired_electrons_tried_in_either_method": [0, 2], "starts": {"HSE06": 3, "r²SCAN": 34}, "largest_force_ev_per_angstrom": 0.009, "relaxed_positions_of_atoms_that_moved_over_0.15_angstrom": {"O1": [4.67, 9.45, 6.92], "O4": [9.37, 9.6, 7.73], "O5": [6.4, 5.19, 8.69], "O7": [2.07, 2.38, 3.04], "O9": [5.62, 9.11, 1.62], "O12": [7.66, 2.51, 9.67], "O14": [0.41, 9.48, 10.75], "O16": [6.75, 0.51, 0.49], "O17": [4.0, 4.12, 4.22], "O18": [6.99, 0.14, 7.98], "O19": [1.78, 6.14, 9.83], "O21": [5.86, 8.83, 9.41], "O22": [2.23, 7.78, 5.79], "O23": [11.15, 1.73, 0.93], "O25": [8.19, 2.25, 2.19], "O28": [5.03, 2.34, 10.45], "O31": [3.68, -0.03, 10.93], "O32": [8.42, 8.02, 1.53], "O33": [3.2, 2.37, 0.44], "O35": [1.89, 5.61, 7.16], "O36": [6.86, 7.12, 10.83], "O37": [3.87, 6.99, 8.25], "O39": [2.44, 3.26, 8.93], "O40": [7.53, 4.61, 0.31], "O41": [5.98, 8.47, 4.59], "O42": [4.02, 4.31, 6.73], "O45": [4.15, 0.69, 8.42], "O47": [0.28, 3.61, 10.85], "O48": [0.04, 4.48, 8.47], "O52": [8.23, 9.62, 10.49], "O59": [2.21, 7.76, 1.04], "O60": [9.63, 6.0, 6.46], "O61": [4.39, 5.14, 10.13], "O62": [8.75, 5.34, 2.24], "O64": [0.03, 7.84, 8.11], "O66": [6.83, 2.99, 4.21], "O69": [10.74, 6.48, 0.24], "O70": [5.41, 3.51, 1.68], "Sn72": [-0.1, 5.49, 10.18], "Sn74": [8.68, 6.34, 0.37], "Sn75": [3.3, 4.98, 8.44], "Sn77": [8.78, 1.36, 0.08], "Sn78": [7.25, 3.97, 2.38], "Sn80": [0.38, 2.58, 9.01], "Sn82": [1.51, 3.17, 1.24], "Sn85": [6.24, 3.83, 10.1], "Sn86": [9.59, 8.04, 6.37], "Sn88": [5.47, 3.53, 5.59], "Sn89": [8.08, 5.49, 7.69], "Sn90": [11.21, 10.09, 8.59], "Sn93": [8.17, 1.42, 4.13], "Sn94": [7.09, 9.14, 0.35], "Sn95": [10.52, 4.15, 6.21], "Sn96": [4.1, 9.55, 9.0], "Sn99": [1.92, 7.54, 7.74], "Sn103": [7.66, 9.25, 8.64], "Mg106": [5.54, 6.83, 9.41]}}]}